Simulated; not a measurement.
{"property": "binding energies and charge levels of a defect pair", "host": "β-Ga₂O₃", "formula": "Ga2O3", "space_group": "C2/m", "defect": "Fe on a site of Ga next to Zn on a site of Ga", "symbol": "Fe_Ga–Zn_Ga", "method": "The defects' values and the gaps are calculated by DFT, and not measured. The main ones are the hybrid HSE06's, with PBE0's and r²SCAN's beside them where those were obtained. The program is the DFT code, a plane-wave PAW code, at 420 eV, with one mean-value k-point in each supercell. In every functional the cell is held at r²SCAN's lattice, and the host's sites and the distances between them are r²SCAN's. At each charge r²SCAN relaxed many starts in the small cell (sites, bonds made or broken, spins and random moves), and the best of those in the main cell. HSE06 then relaxed the best few at the charges that might be stable, with further starts where a carrier might settle on one atom. PBE0, whose gap is wider, relaxed HSE06's lowest states again. Charged cells have Kumagai and Oba's correction (Phys. Rev. B 89, 195205), by our own code, with the static permittivity. Band edges are the perfect crystal's in the same functional, a hybrid's from a coarse mesh plus r²SCAN's change to a fine one, and they aren't shifted to the measured gap. As a check of the size, r²SCAN's lowest structures were relaxed again in the large cell. There is no spin–orbit coupling, dispersion term or vibrational energy. Each run's spin is collinear and fixed. Open shells with no net spin were tried only on dangling bonds in a covalent crystal, or where some moments had turned over by themselves. Holes on separate anions were mostly tried only with parallel spins, so their net spin is undecided.", "known_error": "Against 60 measured levels of pairs, most of them in Si and none a deep one in an oxide, this method's HSE06 missed by 0.09 eV on average and by at most 0.42, so close levels or spins may be in the wrong order, and 14 of the 60 came out metastable or at or beyond a band's edge. Against 18 measured binding energies HSE06 missed by 0.21 eV on average and by at most 0.74, nearly always binding too strongly. Other functionals' values weren't checked against measurements. Levels in wide-gap oxides and nitrides are probably less sure, since they move with the share of exact exchange. The large cell moved about 95% of r²SCAN's levels and bindings by 0.09 eV or less, though it tends to move a layered host's further. Searching 61 defects again, with three times the random moves, found a lower state in HSE06 for 5 of them, by 0.2 to 0.5 eV, and at 7 of 183 stable charges.", "definitions": "The two parts are nearest neighbours of their kinds of site, and an interstitial lies beside its partner or on an atom beside it. A binding energy is the separate parts' energy less the pair's, so it's positive where they attract. At a fixed charge the parts share it in the cheapest way that their counted states allow, which may leave a hole (h⁺) or an electron (e⁻) to the crystal. At a given Fermi level each has its own stable charge, and electrons come and go at that level. A neutral defect is the lowest of its neutral state and its charged ones with their carriers given to the crystal, at the band's edge or self-trapped. Each charge has the lowest sites, shape and spin that were found for it, so a level may join states on unlike sites. Levels are thermodynamic. Stable charges, structures and unlabelled values are HSE06's. A level at or just beyond an edge is of a localised state, and may lie inside the real gap, above all where HSE06's is too narrow. Another functional's values are for the same charges, from its own valence band, and may lie outside its own gap. They're left out where no such state was obtained in it, or its lowest isn't counted. A state isn't counted if a carrier has over 30% of its weight spread on the far half of the atoms, so shallow, hydrogen-like levels are missing, and such a donor or acceptor shows as charged across the gap. Nor is one in which the host breaks down at an extreme charge, by joining its anions with more holes than the parts bring or by further atoms leaving their sites, though most that have a milder charge's shape do count, as do most pairs with v_O at +2. Such states weren't searched in full. A state's energy is its cell's less the perfect cell's, with its electrons exchanged at the valence band's top and no reservoir for its atoms. Its nearest atoms are in Å from its middle. An atom's moment is the spin in its share of the cell, which can be a neighbour's dangling bond's. A small v is a vacancy.", "notes_with_values_in_HSE06_unless_they_name_another_method": ["Some of these results are doubtful; see the notes after them."], "band_gap_eV": {"HSE06": 4.18, "PBE0": 4.9, "r2SCAN": 3.03}, "binding_energies": {"at_fixed_charge": [{"reaction": "Fe_Ga(+1) + Zn_Ga(+1) → Fe_Ga–Zn_Ga(+2)", "binding_eV": {"HSE06": 0.01, "PBE0": 0.01, "r2SCAN": 0.49, "r2SCAN_in_the_large_cell": 0.53}}, {"reaction": "Fe_Ga(0) + Zn_Ga(+1) → Fe_Ga–Zn_Ga(+1)", "binding_eV": {"HSE06": 0.33, "PBE0": 0.32, "r2SCAN": 1.38, "r2SCAN_in_the_large_cell": 1.34}}, {"reaction": "Fe_Ga(0) + Zn_Ga(0) → Fe_Ga–Zn_Ga(0)", "binding_eV": {"HSE06": 0.35, "PBE0": 0.33, "r2SCAN": 0.79, "r2SCAN_in_the_large_cell": 0.78}}, {"reaction": "Fe_Ga(0) + Zn_Ga(-1) → Fe_Ga–Zn_Ga(-1)", "binding_eV": {"HSE06": 0.03, "PBE0": 0.03, "r2SCAN": 0.06, "r2SCAN_in_the_large_cell": 0.06}}], "by_fermi_level_in_HSE06": [{"fermi_level": "the host's own trapped hole's", "reaction": "Fe_Ga(+1) + Zn_Ga(+1) → Fe_Ga–Zn_Ga(+2)", "binding_eV": {"HSE06": 0.01}}, {"fermi_level": "mid-gap", "reaction": "Fe_Ga(0) + Zn_Ga(-1) → Fe_Ga–Zn_Ga(-1)", "binding_eV": {"HSE06": 0.03}}, {"fermi_level": "the conduction band's bottom", "reaction": "Fe_Ga(-1) + Zn_Ga(-1) → Fe_Ga–Zn_Ga(-1) + e⁻", "binding_eV": {"HSE06": -0.36}}], "between_neutral_defects_in_HSE06": {"binding_eV": {"HSE06": 0.35}, "with_their_carriers_in_the_crystal": []}}, "stable_charges_in_HSE06": [2, 1, 0, -1], "charge_transition_levels": [{"transition": "(+2/+1)", "above_valence_band_eV": {"HSE06": 0.32, "PBE0": 0.71, "r2SCAN": -0.31, "r2SCAN_in_the_large_cell": -0.23}, "below_conduction_band_in_HSE06_eV": 3.86}, {"transition": "(+1/0)", "above_valence_band_eV": {"HSE06": 0.65, "PBE0": 1.03, "r2SCAN": 0.57, "r2SCAN_in_the_large_cell": 0.56}, "below_conduction_band_in_HSE06_eV": 3.53}, {"transition": "(0/-1)", "above_valence_band_eV": {"HSE06": 1.3, "PBE0": 1.67, "r2SCAN": 1.12, "r2SCAN_in_the_large_cell": 1.12}, "below_conduction_band_in_HSE06_eV": 2.89}], "parts_alone": {"Fe_Ga": {"stable_charges_in_HSE06": [1, 0, -1], "charge_transition_levels": [{"transition": "(+1/0)", "above_valence_band_eV": {"HSE06": 0.64, "PBE0": 1.02, "r2SCAN": 0.58, "r2SCAN_in_the_large_cell": 0.58}, "below_conduction_band_in_HSE06_eV": 3.54}, {"transition": "(0/-1)", "above_valence_band_eV": {"HSE06": 3.79, "PBE0": 4.17, "r2SCAN": 3.19, "r2SCAN_in_the_large_cell": 3.18}, "below_conduction_band_in_HSE06_eV": 0.39}]}, "Zn_Ga": {"stable_charges_in_HSE06": [1, 0, -1], "charge_transition_levels": [{"transition": "(+1/0)", "above_valence_band_eV": {"HSE06": 0.67, "PBE0": 1.05, "r2SCAN": -0.02, "r2SCAN_in_the_large_cell": -0.01}, "below_conduction_band_in_HSE06_eV": 3.51}, {"transition": "(0/-1)", "above_valence_band_eV": {"HSE06": 0.98, "PBE0": 1.36, "r2SCAN": 0.4, "r2SCAN_in_the_large_cell": 0.41}, "below_conduction_band_in_HSE06_eV": 3.21}]}}, "states": [{"method": "HSE06", "charge": 2, "stable_for_fermi_levels_eV": [0.0, 0.32], "net_spin_μB": 6, "structure": "One Fe lies on a 6-fold site of Ga, with 6 O at 1.77 to 2.16 Å. One Zn lies on a 4-fold site of Ga, with 4 O at 1.89 to 2.00 Å. Those two atoms are 3.30 Å apart. Its largest moments, in μB, are 3.58 on Fe, 0.73 on O, 0.67 on O, 0.29 on O, 0.22 on O and 0.17 on O.", "energy_eV": {"HSE06": -228.189}, "of_which_Kumagai_Oba_correction_eV": 0.557, "nearest_atoms": ["Fe -0.02 -0.74 1.47", "Zn 0.02 0.74 -1.47", "O 0.27 0.66 0.42", "O 1.30 0.77 -2.86", "O -1.87 -0.74 1.10", "O 1.81 -0.73 2.08", "O -0.21 -2.15 2.80", "O 0.29 -2.26 0.25", "O -1.11 -0.80 -1.99", "O -1.10 2.34 -1.91", "O -0.19 0.84 2.93", "O -0.61 -0.74 -4.26", "O -0.61 2.31 -4.27"], "next_state_found": {"method": "HSE06", "higher_by_eV": {"HSE06": 0.02}, "net_spin_μB": 4, "structure": "One Fe lies on a 6-fold site of Ga, with 6 O at 1.73 to 1.98 Å. One Zn lies on a 4-fold site of Ga, with 4 O at 1.88 to 2.00 Å. Those two atoms are 3.35 Å apart. Its largest moments, in μB, are 2.77 on Fe, 0.74 on O, 0.21 on O and 0.19 on O."}}, {"method": "HSE06", "charge": 1, "stable_for_fermi_levels_eV": [0.32, 0.65], "net_spin_μB": 3, "structure": "One Fe lies on a 6-fold site of Ga, with 6 O at 1.71 to 2.00 Å. One Zn lies on a 4-fold site of Ga, with 4 O at 1.88 to 2.07 Å. Those two atoms are 3.42 Å apart. Its largest moments, in μB, are 2.74 on Fe and 0.23 on O.", "energy_eV": {"HSE06": -227.864}, "of_which_Kumagai_Oba_correction_eV": 0.14, "nearest_atoms": ["Fe 0.07 0.75 1.54", "Zn -0.07 -0.75 -1.54", "O 0.35 -0.57 0.48", "O 0.36 2.14 0.42", "O -1.77 0.77 1.23", "O -1.08 -2.33 -1.68", "O -1.12 0.81 -1.70", "O 1.88 0.77 2.13", "O 1.36 -0.76 -2.81", "O -0.11 -0.66 2.90", "O -0.11 2.20 2.90"], "next_state_found": {"method": "HSE06", "higher_by_eV": {"HSE06": 0.04}, "net_spin_μB": 5, "structure": "One Zn lies on a 4-fold site of Ga, with 4 O at 1.89 to 1.99 Å. One Fe lies on a 6-fold site of Ga, with 6 O at 1.75 to 2.14 Å. Those two atoms are 3.36 Å apart. Its largest moments, in μB, are 3.58 on Fe, 0.69 on O, 0.27 on O and 0.15 on O."}}, {"method": "HSE06", "charge": 0, "stable_for_fermi_levels_eV": [0.65, 1.3], "net_spin_μB": 4, "structure": "One Zn lies on a 4-fold site of Ga, with 4 O at 1.89 to 2.03 Å. One Fe lies on a 6-fold site of Ga, with 6 O at 1.74 to 2.13 Å. Those two atoms are 3.37 Å apart. Its largest moments, in μB, are 3.57 on Fe and 0.15 on O.", "energy_eV": {"HSE06": -227.21}, "of_which_Kumagai_Oba_correction_eV": 0, "nearest_atoms": ["Zn -0.07 0.75 -1.51", "Fe 0.07 -0.75 1.51", "O 0.37 0.62 0.47", "O -1.10 -0.82 -1.74", "O -1.08 2.34 -1.71", "O -1.82 -0.75 1.18", "O 1.36 0.77 -2.82", "O 0.41 -2.27 0.32", "O -0.10 -2.17 2.85", "O 1.95 -0.74 2.17", "O -0.09 0.81 2.95"], "next_state_found": {"method": "HSE06", "higher_by_eV": {"HSE06": 0.08}, "net_spin_μB": 4, "structure": "One Zn lies on a 6-fold site of Ga, with 6 O at 1.98 to 2.23 Å. One Fe lies on a 6-fold site of Ga, with 6 O at 1.78 to 2.09 Å. Those two atoms are 3.10 Å apart. Its largest moments, in μB, are 3.60 on Fe, 0.13 on O and 0.10 on O."}}, {"method": "HSE06", "charge": -1, "stable_for_fermi_levels_eV": [1.3, 4.18], "net_spin_μB": 5, "structure": "One Zn lies on a 4-fold site of Ga, with 4 O at 1.92 to 1.96 Å. One Fe lies on a 6-fold site of Ga, with 6 O at 1.88 to 2.17 Å. Those two atoms are 3.27 Å apart. Its largest moments, in μB, are 4.27 on Fe, 0.20 on O, 0.13 on O and 0.10 on O.", "energy_eV": {"HSE06": -225.914}, "of_which_Kumagai_Oba_correction_eV": 0.14, "nearest_atoms": ["Zn -0.06 0.75 -1.45", "Fe 0.06 -0.75 1.45", "O 0.44 0.77 0.41", "O -1.11 2.33 -1.74", "O -1.11 -0.84 -1.73", "O 1.35 0.75 -2.81", "O 0.41 -2.32 0.33", "O -1.89 -0.78 1.17", "O 1.98 -0.79 2.23", "O -0.10 0.77 2.96", "O -0.10 -2.33 2.93"], "next_state_found": {"method": "HSE06", "higher_by_eV": {"HSE06": 0.05}, "net_spin_μB": 5, "structure": "One Fe lies on a 6-fold site of Ga, with 6 O at 1.96 to 2.15 Å. One Zn lies on a 4-fold site of Ga, with 4 O at 1.92 to 1.96 Å. Those two atoms are 3.26 Å apart. Its largest moments, in μB, are 4.29 on Fe, 0.14 on O, 0.14 on O, 0.12 on O and 0.10 on O."}}, {"method": "HSE06", "charge": -2, "stable_for_fermi_levels_eV": null, "net_spin_μB": 4, "structure": "One Fe lies on a 6-fold site of Ga, with 6 O at 2.02 to 2.24 Å. One Zn lies on a 4-fold site of Ga, with 4 O at 1.92 to 1.94 Å. Those two atoms are 3.22 Å apart. Its largest moments, in μB, are 3.67 on Fe.", "energy_eV": {"HSE06": -221.697}, "of_which_Kumagai_Oba_correction_eV": 0.603}], "search": {"charges_tried": [-3, -2, -1, 0, 1, 2], "r2SCAN_relaxations_in_the_small_cell": 339, "r2SCAN_relaxations_in_the_main_cell": 42, "HSE06_relaxations": 45}, "host_crystal": {"lattice": "relaxed in r²SCAN", "primitive_cell_Å": ["0.0000 3.0389 0.0000", "-1.3883 0.0000 5.6397", "6.1273 -1.5195 0.0024"], "atoms_Å": ["Ga 0.7000 0.0000 1.6630", "Ga 4.0390 1.5195 3.9792", "Ga 3.9246 0.0000 1.0480", "Ga 0.8144 1.5195 4.5941", "O 1.1667 0.0000 3.4363", "O 3.5723 1.5195 2.2059", "O 2.0360 0.0000 0.3591", "O 2.7030 1.5195 5.2830", "O 5.0319 0.0000 4.2674", "O -0.2929 1.5195 1.3748"], "static_permittivity_in_r2SCAN_xx_yy_zz": [10.2, 10.4, 12.2], "supercells": {"small": {"atoms": 80, "nearest_image_Å": 9.5}, "main": {"atoms": 170, "nearest_image_Å": 12.6, "matrix": [[-2, -2, -1], [-4, 1, 0], [1, -1, -2]], "k_point": [0.23, -0.188, -0.083]}, "large": {"atoms": 340, "nearest_image_Å": 16.3}}}, "notes_on_the_results": {"notes_with_values_in_HSE06_unless_they_name_another_method": ["Fe_Ga–Zn_Ga(+2) has another spin within 0.1 eV, so its spin is undecided.", "Fe_Ga–Zn_Ga(+1) has another spin within 0.1 eV, so its spin is undecided.", "Fe_Ga(+1) has another spin within 0.1 eV, so its spin is undecided.", "In HSE06 the host traps a hole by itself, 0.24 eV from the band's edge, so a further one that a defect holds no more than 0.05 eV deeper isn't counted."]}, "run_times": ["search of many r²SCAN relaxations, four at a time, in the small cell, 8 runs (80 atoms): 769 to 2,778 s each on 16 vCPUs (AMD EPYC).", "r²SCAN relaxation, in the main cell, 44 runs: 52 to 464 s each on 8 vCPUs (AMD EPYC, Intel Xeon).", "HSE06 band edges, in the primitive cell (10 atoms): 16 s on 32 vCPUs (AMD EPYC).", "r²SCAN band edges, in the primitive cell, 2 runs (10 atoms): 4 to 44 s each on 32 vCPUs (AMD EPYC).", "HSE06 relaxation, in the main cell, 46 runs: 7 to 26 s each on one H100.", "r²SCAN relaxation, in the large cell: 58 s on 32 vCPUs (AMD EPYC).", "r²SCAN relaxation, in the large cell, 5 runs: 9 to 15 s each on one H100.", "PBE0 relaxation, in the main cell, 6 runs: 7 to 16 s each on one H100.", "PBE0 band edges, in the primitive cell (10 atoms): 13 s on 32 vCPUs (AMD EPYC)."]}